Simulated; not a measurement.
{"formula": "NaCu2CoF6", "space_group": "P1", "property": "orbital make-up of the electronic states", "method": {"name": "r²SCAN+U (U = 2.3 eV on Co), with Löwdin's projections of the states", "program": "our DFT code", "known_error": "In our tests on eleven compounds of Cr to Ni, VASP's U, which acts on other orbitals than our DFT code's, gave the d states 1 to 9 points more of the valence edge, in one made the lowest empty state another band's, and moved the d states' centre up by up to 0.4 eV and the anion's p down by up to 0.6 in the five where those were compared, while another choice of orbitals often changes a share by 10 to 60% of itself."}, "notes": ["Our DFT code projects the states on free atoms' orbitals, made orthogonal by Löwdin's method, and our own script averages over energy, so counts and shares are approximate.", "A shell's centre is the mean energy of the middle 80% of its filled states, over all its element's atoms, and its marks are the means around their 10% and 90% points. Its count includes its share of the bonds, so a formally empty shell has one too.", "What a shell has below the lowest energy that is counted, as in the 2s bands of N, O and F, is left out, so its count can be short.", "Energies are from the Fermi level, and states are counted down to −12 eV. A shell may have gaps between its marks, so its centre is a mean and needn't be a level. Weight in a distant band can pull a mark far out, and the centre too.", "The U lowers the filled states of the shell that it acts on and raises the empty ones, so these figures depend on its size.", "Densities of states are of both spins, and are converged to about 5%, except beside narrow peaks and in dips. Those at the Fermi level are averaged over about 0.1 eV, so beside a steep edge they take in its tail.", "The rest of the states lies in shells that aren't named, such as most elements' outer s, or in no orbital, as between the atoms. Most metals' empty p shells aren't projected on, so their neighbours' counts and shares take in part of that weight.", "The remaining notes are on the crystal's structure and ground state.", "r²SCAN+U can choose the wrong magnetic order, or give one to a crystal that really has none."], "caution": "The crystal's structure or ground state is in some doubt; see the notes after the results.", "structure": {"cell": {"a": 5.343, "b": 5.332, "c": 5.642, "alpha": 64.6, "beta": 62.66, "gamma": 61.61}, "sites": [["Na", "1a", 0, 0, 0], ["Cu", "1a", 0.2894, 0.2967, 0.1285], ["Cu", "1a", 0.8056, 0.7971, 0.6107], ["Co", "1a", 0.4896, 0.4942, 0.5284], ["F", "1a", 0.1067, 0.4096, 0.8372], ["F", "1a", 0.1914, 0.8713, 0.3595], ["F", "1a", 0.4348, 0.7095, 0.7874], ["F", "1a", 0.558, 0.2396, 0.311], ["F", "1a", 0.6723, 0.0989, 0.8077], ["F", "1a", 0.8884, 0.5696, 0.3418]], "relaxed_in": "r²SCAN+U (U = 2.3 eV on Co)", "starting_structure": "a calculated one from the Alexandria database"}, "values": {"filled_shells": {"Cu 3d": {"electrons_per_atom": 9.5, "centre_eV": -1.71, "lower_mark_eV": -3.9, "upper_mark_eV": -0.9}, "Co 3d": {"electrons_per_atom": 7.1, "centre_eV": -4.34, "lower_mark_eV": -7.5, "upper_mark_eV": -2.4}, "F 2p": {"electrons_per_atom": 5.7, "centre_eV": -6.13, "lower_mark_eV": -7.6, "upper_mark_eV": -4.2}}, "states_at_the_fermi_level_per_eV_per_atom": 0.27, "mean_states_per_eV_per_atom_in_ranges_from_the_fermi_level": {"−1.5 to 0 eV": 0.48, "−0.3 to 0 eV": 0.29, "0 to 0.3 eV": 0.33, "0 to 1.5 eV": 0.067}, "shares_at_the_fermi_level_percent": {"Cu 3d": 82, "F 2p": 14, "Co 3d": 1, "the rest": 3}, "states_at_the_fermi_level_per_eV_per_atom_of_its_element": {"Cu 3d": 1.1, "Co 3d": 0.016, "F 2p": 0.064}}, "ground_state": {"method": "r²SCAN+U", "program": "our DFT code", "energy_above_hull_meV_per_atom": 85, "magnetic_order": "ferromagnetic", "kind_of_order_is_decided_in_this_method": false}, "notes_on_the_results": {"notes": ["Within 1.5 eV of the Fermi level the density of states, per eV and atom and averaged over about 0.1 eV, is highest (1.44) at −1.45 eV. It stays above half of that from −2.48 to −1.27 eV, which reaches beyond those 1.5 eV. Unaveraged, it is under 0.002, as in a gap or a very light band, from about +0.27 to +1.42 eV.", "The remaining notes are on the crystal's structure and ground state.", "The magnetic order is undecided, since the lowest states are too close to rank with confidence.", "The electrons with a U may settle in several states, and this is the lowest that a search found in this cell.", "The crystal comes out as a metal with its U, which suits insulators: a U favours moments, and an order of charges or orbitals that would open a gap can be missed."]}, "run_times": {"this_property": ["Our DFT code, r²SCAN+U single point with density of states (10 atoms, 8×8×8 k-mesh, 3,150-point k-mesh for the density of states, spin-polarised): 7.3 min on 16 vCPUs (Intel Xeon)."]}}